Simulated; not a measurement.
{"formula": "CsVO3", "space_group": "Pbcm", "property": "large polarons", "method": {"name": "r²SCAN, by Fröhlich's model and Feynman's solution of it, from the band masses, the Born charges and the vibrations at Γ", "program": "dft", "known_error": "In our tests on six simple semiconductors and halides, the electrons' coupling lay within 20% of the value that follows from measurements in five (listed by Devreese, arXiv:cond-mat/0004497) and was half of it in CuCl (whose measured phonon we took from memory), and holes, edges of d or f bands and compounds of Pb, Bi or Po weren't tested."}, "notes": ["Masses are in electron masses, at the polar phonons' energy from each band edge, and α is the Fröhlich coupling. The model leaves out short-range forces, which can trap a carrier whatever its α.", "Here k is in the reciprocal vectors of the cell that is given.", "The remaining notes are on the crystal's structure and ground state.", "In a chromate or an alkali metal's vanadate, the gap in r²SCAN can be too wide, as four were by 15 to 23% in our tests."], "caution": "The crystal's structure or ground state is in some doubt; see the notes after the results.", "structure": {"cell": {"a": 5.458, "b": 12.305, "c": 5.783}, "sites": [["Cs", "4d", 0.0859, 0.0977, 0.25], ["V", "4d", 0.4494, 0.8279, 0.25], ["O", "4c", 0.4588, 0.25, 0], ["O", "4d", 0.1514, 0.8471, 0.25], ["O", "4d", 0.4102, 0.4451, 0.25]], "relaxed_in": "r²SCAN", "starting_structure": "a measured one from the Crystallography Open Database"}, "values": {"electron_frohlich_coupling": null, "electron_polaron_binding_meV": null, "electron_polaron_mass_m_e": null, "hole_frohlich_coupling": null, "hole_polaron_binding_meV": null, "hole_polaron_mass_m_e": null, "mean_longitudinal_polar_phonon_meV": 33}, "ground_state": {"method": "r²SCAN", "program": "dft", "energy_above_hull_meV_per_atom": 0, "magnetic_order": "none"}, "notes_on_the_results": {"notes": ["ε∞ is 3.08 and ε₀ is 7.29, and 1/ε∞ − 1/ε₀, as a mean over directions, is 0.186. The longitudinal polar modes that screen most lie between 10 and 122 meV. One mean stands for them only roughly.", "Electrons, at the zone-boundary point k = (0.5, 0, 0): the conductivity mass is 3.2, and α uses ⟨√m⟩² = 5.1. Summed over the polar modes, α is 9.89, and with a mean phonon of 31 meV the length √(ħ/2mω) is 4.9 Å. The polaron is bound by 413 meV, and its mass is 1800. With the band's anisotropy, the coupling is taken to add to the polaron's mass as α = 13.95 would in a round band. By direction and band, the masses run from about 1.4 to 20 or more, so one mass stands for them only roughly. The polaron's binding and mass are unsure, since so strongly coupled a carrier may well trap itself and hop, which a large polaron's model doesn't describe. None of these numbers for the electrons counts as a value, since in r²SCAN another valley at Γ, or a flat stretch of the band, lies within 0.05 eV of their edge, and the model leaves that out.", "Holes, at a point near k = (0.5, 0, 0.36): their bands are flat in some direction, so they have no mass, and the model doesn't apply.", "The remaining notes are on the crystal's structure and ground state.", "Learned potentials relaxed some other structures of this formula and put them higher, and DFT didn't calculate them, so one may still be lower."]}, "run_times": {"this_property": ["r²SCAN DFPT Γ-point phonons, permittivity and Born charges with their ground state (20 atoms, 24 k-points, further k-points of its own for the field's response): 36 s on 16 vCPUs (AMD EPYC).", "r²SCAN single point with band energies, 2 runs (20 atoms, 24 k-points): 10 s (bands at 56 k-points) and 17 s (bands at 105 k-points) on 16 vCPUs (AMD EPYC).", "r²SCAN single point with band energies, 3 runs (20 atoms, 24 k-points, bands at 4 k-points): 6 to 7 s each on 4 vCPUs (AMD EPYC), summing to 20 s.", "Together these used 18 vCPU-minutes."]}}